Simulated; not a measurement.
{"formula": "InTeS", "space_group": "P2_1/c", "property": "Seebeck coefficient against doping and temperature", "of": {"carriers": "holes"}, "method": {"name": "Boltzmann equation at a constant relaxation time, on HSE06's bands with spin–orbit coupling, as our own script fitted them to its levels and r²SCAN's", "program": "The DFT code and BoltzTraP2 26.3.1", "known_error": "In our tests on five undoped semimetals at 300 K, it had the wrong sign in two, and missed the measured coefficients by 8 to 79 μV/K, while it gave another, Fe₂VAl, a false gap of about 1 eV. In later tests with the DFT code on ScAs and WSi₂, whose bands overlap by over 1 eV, it had the right signs, and missed their small coefficients by up to 7 μV/K. In our tests on 16 doped crystals with gaps under 1 eV in r²SCAN, it missed 66 measured coefficients by 20 μV/K in the median, and nine in ten by under 70. Our checks add no k-points between the lines that a note describes, so a value can occasionally be off by several times what they show, above all where many bands cross near an edge, as in a supercell."}, "notes": ["The undoped values hang on the gap, and the coefficient above all on the assumption that electrons and holes have the same relaxation time. At 300 K they hold only for a perfect crystal, since a real one's defects can outnumber so few carriers.", "Each mass is that of one parabolic band with as many holes and the same conductivity or Seebeck coefficient. Those are of the holes alone, and count the undoped crystal's own among them.", "While one sign of carrier conducts, the coefficient depends on how the relaxation time changes with energy, and not on its length. The second set of values has scattering in proportion to the density of states, which in doped crystals missed measurements by more, nearly always falling short, and sometimes had the wrong sign.", "The highest power factor is sought among the dopings of 10¹⁷ to 10²¹ per cm³ that give the coefficient the carriers' own sign, and leave the Fermi level within 0.5 eV of the gap.", "Doping only moves the Fermi level in the static crystal's bands, which is crude at 10²¹ per cm³. Phonon drag and polarons are left out, and whether the crystal can be so doped or so heated isn't calculated."], "caution": "Some of these results are doubtful; see the notes after them.", "values": {"net_doping_per_cm3": [1e+18, 1e+19, 1e+20, 1e+21], "seebeck_coefficient_microvolt_per_K": {"300 K": [608, 411, 218, 57], "600 K": [212, 465, 285, 94], "900 K": [5, 200, 308, 116]}, "seebeck_coefficient_with_scattering_by_density_of_states_microvolt_per_K": {"300 K": [562, 366, 185, 54], "600 K": [-311, 337, 267, 100], "900 K": [-253, -180, 259, 125]}, "seebeck_coefficient_by_axis_microvolt_per_K": {"best conducting": {"300 K": [607, 410, 217, 57], "600 K": [528, 478, 284, 95], "900 K": [329, 406, 314, 117]}, "second": {"300 K": [614, 416, 223, 57], "600 K": [58, 456, 286, 92], "900 K": [-102, 95, 302, 114]}, "third": {"300 K": [null, null, null, null], "600 K": [-510, null, null, null], "900 K": [-370, -403, null, null]}}, "conductivity_over_relaxation_time_1e18_per_ohm_m_s": {"300 K": [0.061, 0.61, 6.1, 57], "600 K": [0.14, 0.6, 5.8, 54], "900 K": [1.1, 1.1, 5.6, 51]}, "conductivity_over_relaxation_time_by_axis_1e18_per_ohm_m_s": {"best conducting": {"300 K": [0.14, 1.4, 14, 130], "600 K": [0.23, 1.3, 13, 120], "900 K": [1.3, 1.9, 13, 120]}, "second": {"300 K": [0.042, 0.42, 4.2, 41], "600 K": [0.13, 0.43, 4.1, 39], "900 K": [1.0, 0.97, 4.0, 36]}, "third": {"300 K": [null, null, null, null], "600 K": [0.073, null, null, null], "900 K": [0.83, 0.5, null, null]}}, "undoped_seebeck_coefficient_microvolt_per_K": {"300 K": null, "600 K": -37, "900 K": -19}, "undoped_seebeck_coefficient_with_scattering_by_density_of_states_microvolt_per_K": {"300 K": -730, "600 K": -376, "900 K": -256}, "undoped_seebeck_coefficient_by_axis_microvolt_per_K": {"best conducting": {"300 K": 690, "600 K": 418, "900 K": 313}, "second": {"300 K": null, "600 K": -186, "900 K": -123}, "third": {"300 K": null, "600 K": -477, "900 K": -364}}, "undoped_conductivity_over_relaxation_time_1e18_per_ohm_m_s": {"300 K": 0.00059, "600 K": 0.14, "900 K": 1.1}, "undoped_conductivity_over_relaxation_time_by_axis_1e18_per_ohm_m_s": {"best conducting": {"300 K": 0.00065, "600 K": 0.16, "900 K": 1.3}, "second": {"300 K": 0.0006, "600 K": 0.14, "900 K": 1.1}, "third": {"300 K": 0.00052, "600 K": 0.12, "900 K": 0.89}}, "undoped_carriers_of_each_sign_per_cm3": {"300 K": 3700000000000000.0, "600 K": 9.5e+17, "900 K": 7.6e+18}, "fermi_level_below_the_valence_band_top_eV": {"300 K": [-0.11, -0.05, 0.01, 0.15], "600 K": [-0.26, -0.16, -0.04, 0.15], "900 K": [-0.31, -0.27, -0.11, 0.13]}, "conductivity_mass_in_electron_masses": {"300 K": [0.46, 0.46, 0.46, 0.5], "600 K": [0.48, 0.48, 0.48, 0.52], "900 K": [0.51, 0.51, 0.51, 0.55]}, "seebeck_mass_in_electron_masses": {"300 K": [2.4, 2.4, 2.4, 1.9], "600 K": [2.1, 2.1, 2.1, 1.7], "900 K": [null, 1.8, 1.8, 1.4]}, "highest_power_factor_over_relaxation_time_1e10_W_per_m_K2_s": {"300 K": 33, "600 K": 65, "900 K": 84}, "doping_at_that_power_factor_per_cm3": {"300 K": 2e+20, "600 K": 4e+20, "900 K": 5e+20}, "seebeck_coefficient_at_that_power_factor_microvolt_per_K": {"300 K": 152, "600 K": 169, "900 K": 180}, "gap_of_these_bands_eV": 0.46}, "structure": {"cell": {"a": 7.084, "b": 5.665, "c": 8.256, "beta": 90.53}, "sites": [["In", "4e", 0.1486, 0.1935, 0.3741], ["Te", "4e", 0.4785, 0.684, 0.6165], ["S", "4e", 0.0533, 0.7498, 0.8772]], "relaxed_in": "r²SCAN+rVV10", "starting_structure": "a calculated one from the Alexandria database"}, "ground_state": {"method": "r²SCAN+rVV10", "program": "dft", "energy_above_hull_meV_per_atom": 58, "magnetic_order": "none"}, "notes_on_the_results": {"notes": ["The bands are r²SCAN's, corrected by a fit to HSE06's own levels at 36 k-points. Near the edges the fit misses a point that is left out of it by about 7 meV, on average.", "The bands have a gap of 0.46 eV, against a gap of 0.13 eV in r²SCAN with spin–orbit coupling. HSE06 was made self-consistent on a thin k-mesh, which can widen a narrow gap by about 0.05 eV.", "Within 0.3 eV of their top, the valence bands have maxima at a point near k = (0.25, 0.5, −0.5) (2 valleys) and at the zone-boundary point k = (0.5, 0.5, −0.5) (one valley, 0.02 eV lower). Here k is in the reciprocal axes of the conventional cell. Valleys with a barrier of under 15 meV between them count as one. Where two bands cross, the interpolation can make the crossing look like a valley.", "The sums count the calculated bands' states within 1.2 eV of the band edges, with BoltzTraP2's limit on the Fermi function's argument (fd._FD_XMAX) set to 60. For the second set, our script finds the mean squared velocity at each energy in bins of 0.005 meV, on up to eight randomly shifted k-meshes.", "BoltzTraP2 interpolated the bands from 2,012 k-points that symmetry leaves distinct, and misses further points near the edges by about 1 meV. The crystal's lattice planes lie up to 8.3 Å apart, so each k-point near a band edge was put on a line of 12 across the zone, at right angles to those planes. As a check, the sums were repeated with lines of half as many, and with a Fourier series that is smoother from one line to the next, each time with other random shifts. That changes the given tables of Seebeck coefficients and conductivities by 4% or less, with a coefficient's size taken as at least 86 μV/K and at most 500. Any that it changes by over 5%, or doesn't give, is null, as is an axis's coefficient wherever its conductivity is. So is any mass or power factor that rests on one, or itself changes by over 10%, or whose best doping isn't settled. The values along an axis are null wherever it conducts under 2% as well as the best, since the fit's errors of a few meV can exceed the bands' own dispersion along it. A Seebeck mass is also null where the coefficient is under 10 μV/K in size.", "The undoped crystal's own electrons and holes change the coefficient by 10 μV/K or more up to 10¹⁹ per cm³ at 600 K and up to 10¹⁹ at 900 K, and the second set's often at heavier doping and lower temperature too. Those values hang on the gap, and on giving electrons and holes the same relaxation time.", "The values without an axis are for grains of all orientations side by side. In so low a symmetry the axes are the conductivity's principal ones, which are found anew at each doping and temperature. It can conduct under 5% as well along the third as it does at best, so the coefficient there is of little use, and a few carriers of the other sign can set it.", "The remaining notes are on the crystal's structure and ground state.", "In r²SCAN+rVV10, a gap as narrow as this crystal's is often half the real one, or less."]}, "run_times": {"this_property": ["r²SCAN single point, 2 runs (12 atoms): 8 s (36 k-points) and 20 s (120 k-points) on 4 vCPUs (AMD EPYC).", "r²SCAN single point with band energies, 3 runs (12 atoms, 72 k-points): from 8 s (bands at 35 k-points) to 17 s (bands at 141 k-points) on 16 vCPUs (AMD EPYC), summing to 33 s.", "r²SCAN single point with band energies, 3 runs (12 atoms, 72 k-points): from 14 s (bands at 10 k-points) to 20 s (bands at 25 k-points) on 4 vCPUs (AMD EPYC), summing to 50 s.", "r²SCAN+SOC single point with band energies, 12 runs (12 atoms, 60 k-points): from 18 s (bands at 6 k-points) to 1.8 min (bands at 102 k-points) on 16 vCPUs (Intel Xeon), summing to 11 min.", "Gaussian-process model of a hybrid's correction to the bands, 3 runs: 1 to 3 s each on 4 vCPUs (AMD EPYC), summing to 5 s.", "HSE06+SOC single point with band energies, 2 runs (12 atoms, 12 k-points, light settings): 3.4 min (bands at 18 k-points) and 4.0 min (bands at 12 k-points) on 16 vCPUs (Intel Xeon).", "r²SCAN+SOC single point with band energies, 13 runs (12 atoms, 60 k-points): from 44 s to 9.1 min (both of those: bands at 101 k-points) on 16 vCPUs (Intel Xeon), summing to 27 min.", "BoltzTraP2, band interpolation and Boltzmann transport, 3 runs (12 atoms, 5 bands): from 28 s to 75 s (both of those: 2,012 irreducible k-points) on 4 vCPUs (AMD EPYC), summing to 2.7 min.", "BoltzTraP2, band interpolation and search for valleys (12 atoms, 5 bands, 708 irreducible k-points): 21 s on 4 vCPUs (AMD EPYC).", "Together these used 12 vCPU-hours."]}}